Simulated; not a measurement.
{"series": "Reduction of M(V) with 1 × chloride, at a net charge of −1, to M(IV), with a proton for each electron", "what_changes": "the element M", "about": "These values are gathered from the members' own records, and the series may have further members that aren't given here. A pair of members is compared in the methods that have both. The methods disagree on it if two put it in opposite orders, each by more than any stated margin, and it's otherwise too close to tell if one is within that margin. Signs are counted likewise. A percentage is null where the mean size is within the margin. Agreement between methods doesn't show that they're right.", "quantities": [{"quantity": "standard potential against the hydrogen electrode, in V, with 12 outer waters", "methods_and_checks": ["Single points in def2-TZVPD and SMD water, with any CCSD(T) in a local approximation (DLPNO) and near its basis limit, on B3LYP-D4's structures and vibrations of the lowest forms that a learned potential proposed, at 25 °C. Any CCSD(T) has ωB97M-V's outer waters. All methods share their arrangements, which scatter by about 6 kJ/mol a solute, so small differences between members may be chance. Against 76 potentials that were measured, or follow from measured constants, ωB97M-V's values with 12 outer waters were 0.20 V off on average (34% of their mean size), with a mean error of +0.12. The other methods' average misses were: PBE0-D3(BJ) 0.19, r²SCAN-D4 0.31, CCSD(T) 0.08 (on 12). Between like-charged cases that differ only in the ion or the ligand, the 104 changes were off by 35% of their measured mean size, and 96% of the 83 of 0.2 V or more had the right sign. Within one oxidation state, the 46 changes were off by 14% of their measured mean size, and 100% of the 35 of 0.2 V or more had the right sign. The check of ωB97M-V, whose marks were 0.3 V, 50% and 85%, was passed."], "members": [{"member": "V", "note": "[VO₂Cl(OH)]⁻ + H₂O + H⁺ + e⁻ ⇌ [VOCl(OH)₂(H₂O)]⁻.", "ωB97M-V": 0.89, "PBE0-D3(BJ)": 0.62, "r²SCAN-D4": 0.14}, {"member": "Mo", "note": "[MoOCl(OH)₃(H₂O)]⁻ + H⁺ + e⁻ ⇌ [MoCl(OH)₄(H₂O)]⁻.", "ωB97M-V": -0.12, "PBE0-D3(BJ)": -0.21, "r²SCAN-D4": -0.44}, {"member": "W", "note": "[WOCl(OH)₃(H₂O)]⁻ + H⁺ + e⁻ ⇌ [WCl(OH)₄(H₂O)]⁻.", "ωB97M-V": -0.69, "PBE0-D3(BJ)": -0.74, "r²SCAN-D4": -0.95}], "agreement": {"margin": 0.05, "all methods": {"on_each_member's_sign": {"agree": 3, "disagree": 0}, "on_each_pair's_order": {"agree": 3, "disagree": 0}}, "PBE0-D3(BJ) against ωB97M-V": {"on_each_member's_sign": {"agree": 3, "disagree": 0}, "on_each_pair's_order": {"agree": 3, "disagree": 0}, "mean_difference": -0.137, "mean_absolute_difference_as_percent_of_the_mean_size": 24.1, "mean_absolute_difference_in_changes_between_members_as_percent_of_their_mean_size": 13.9}, "r²SCAN-D4 against ωB97M-V": {"on_each_member's_sign": {"agree": 3, "disagree": 0}, "on_each_pair's_order": {"agree": 3, "disagree": 0}, "mean_difference": -0.443, "mean_absolute_difference_as_percent_of_the_mean_size": 78.2, "mean_absolute_difference_in_changes_between_members_as_percent_of_their_mean_size": 31.0}}}, {"quantity": "standard potential against the hydrogen electrode, in V, with no outer waters", "methods_and_checks": ["Single points in def2-TZVPD and SMD water, with any CCSD(T) in a local approximation (DLPNO) and near its basis limit, on B3LYP-D4's structures and vibrations of the lowest forms that a learned potential proposed, at 25 °C. Each species' form was chosen by ωB97M-V, allowing for outer waters, and so needn't be its lowest without them, or in another method. Against 76 potentials that were measured, or follow from measured constants, ωB97M-V's values with no outer waters were 0.47 V off on average (83% of their mean size), with a mean error of +0.43. The other methods' average misses were: PBE0-D3(BJ) 0.36, r²SCAN-D4 0.27, LC-ωPBE-D3(BJ) 0.44, CCSD(T) 0.29 (on 12). Between like-charged cases that differ only in the ion or the ligand, the 104 changes were off by 29% of their measured mean size, and 99% of the 83 of 0.2 V or more had the right sign. Within one oxidation state, the 46 changes were off by 18% of their measured mean size, and 100% of the 35 of 0.2 V or more had the right sign. The check of ωB97M-V, whose marks were 0.3 V, 50% and 85%, was missed."], "members": [{"member": "V", "note": "[VO₂Cl(OH)]⁻ + H₂O + H⁺ + e⁻ ⇌ [VOCl(OH)₂(H₂O)]⁻.", "ωB97M-V": 0.58, "PBE0-D3(BJ)": 0.38, "r²SCAN-D4": -0.09, "LC-ωPBE-D3(BJ)": 0.53}, {"member": "Mo", "note": "[MoOCl(OH)₃(H₂O)]⁻ + H⁺ + e⁻ ⇌ [MoCl(OH)₄(H₂O)]⁻.", "ωB97M-V": -0.28, "PBE0-D3(BJ)": -0.39, "r²SCAN-D4": -0.65, "LC-ωPBE-D3(BJ)": -0.23}, {"member": "W", "note": "[WOCl(OH)₃(H₂O)]⁻ + H⁺ + e⁻ ⇌ [WCl(OH)₄(H₂O)]⁻.", "ωB97M-V": -0.84, "PBE0-D3(BJ)": -0.92, "r²SCAN-D4": -1.13, "LC-ωPBE-D3(BJ)": -0.79}], "agreement": {"margin": 0.05, "all methods": {"on_each_member's_sign": {"agree": 2, "disagree": 1}, "on_each_pair's_order": {"agree": 3, "disagree": 0}}, "PBE0-D3(BJ) against ωB97M-V": {"on_each_member's_sign": {"agree": 3, "disagree": 0}, "on_each_pair's_order": {"agree": 3, "disagree": 0}, "mean_difference": -0.13, "mean_absolute_difference_as_percent_of_the_mean_size": 22.9, "mean_absolute_difference_in_changes_between_members_as_percent_of_their_mean_size": 8.5}, "r²SCAN-D4 against ωB97M-V": {"on_each_member's_sign": {"agree": 2, "disagree": 1}, "on_each_pair's_order": {"agree": 3, "disagree": 0}, "mean_difference": -0.443, "mean_absolute_difference_as_percent_of_the_mean_size": 78.2, "mean_absolute_difference_in_changes_between_members_as_percent_of_their_mean_size": 26.8}, "LC-ωPBE-D3(BJ) against ωB97M-V": {"on_each_member's_sign": {"agree": 3, "disagree": 0}, "on_each_pair's_order": {"agree": 3, "disagree": 0}, "mean_difference": 0.0167, "mean_absolute_difference_as_percent_of_the_mean_size": 8.8, "mean_absolute_difference_in_changes_between_members_as_percent_of_their_mean_size": 7.0}}}]}